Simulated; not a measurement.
{"formula": "Sr2ZnGe2O7", "space_group": "P-42_1m", "property": "Raman spectrum", "method": {"name": "harmonic modes at Γ, from force constants, Born charges and Raman tensors by perturbation theory in r²SCAN, with Placzek's formula for a powder's areas at 532 nm and 300 K, off resonance", "program": "The DFT code, with our own scripts for the modes, their symmetries and their areas", "known_error": "In our tests on 40 insulators, half of 110 measured Raman lines were met within 1.4%, and nine in ten within 7%; the line of largest area was the one that is measured strongest in 8 of 10 crystals (whose spectra we took from memory), and no efficiency was set against a measured one."}, "notes": ["Strongest means of largest area. Widths aren't calculated, and a narrow line may stand taller.", "Only a few kinds of bond are examined in naming a mode's motion, so it may also stretch others.", "Stability away from Γ wasn't calculated.", "The remaining notes are on the crystal's structure and ground state.", "The gap in r²SCAN is typically 20 to 30% too narrow, by our tests."], "structure": {"cell": {"a": 8.153, "c": 5.33}, "sites": [["Sr", "4e", 0.1651, 0.6651, 0.4932], ["Zn", "2a", 0, 0, 0], ["Ge", "4e", 0.3569, 0.8569, 0.0474], ["O", "2c", 0, 0.5, 0.8199], ["O", "4e", 0.3616, 0.8616, 0.7245], ["O", "8f", 0.082, 0.1787, 0.7931]], "relaxed_in": "r²SCAN", "starting_structure": "a measured one from the Crystallography Open Database"}, "values": {"lines_allowed_by_symmetry": 45, "strongest_line_cm-1": 770, "strongest_line_percent_of_area": 39, "strongest_line_efficiency_1e-9_per_cm_per_sr": 95, "total_efficiency_1e-9_per_cm_per_sr": 240, "lines": [{"frequency_cm-1": 62, "symmetry": "B1", "area_percent_of_strongest": 5, "kinetic_energy_and_motion": "Sr 87%"}, {"frequency_cm-1": 66, "symmetry": "E", "area_percent_of_strongest": "<1", "kinetic_energy_and_motion": "O 37%, Sr 37%"}, {"frequency_cm-1": 105, "symmetry": "E", "area_percent_of_strongest": 6, "kinetic_energy_and_motion": "Sr 61%, Ge 18%, O 16%"}, {"frequency_cm-1": 108, "symmetry": "E", "area_percent_of_strongest": 6, "kinetic_energy_and_motion": "Ge 46%, Zn 19%, Sr 17%; shifts Ge₂O₇ groups"}, {"frequency_cm-1": 111, "symmetry": "A1", "area_percent_of_strongest": "<1", "kinetic_energy_and_motion": "Sr 97%"}, {"frequency_cm-1": 120, "symmetry": "E", "area_percent_of_strongest": 2, "kinetic_energy_and_motion": "Sr 75%"}, {"frequency_cm-1": 120, "symmetry": "B1", "area_percent_of_strongest": "<1", "kinetic_energy_and_motion": "Zn 72%"}, {"frequency_cm-1": 131, "symmetry": "B1", "area_percent_of_strongest": 1, "kinetic_energy_and_motion": "O 53%, Ge 46%; turns Ge₂O₇ groups"}, {"frequency_cm-1": 135, "symmetry": "A1", "area_percent_of_strongest": 2, "kinetic_energy_and_motion": "Sr 54%, Ge 26%, O 20%"}, {"frequency_cm-1": 137, "symmetry": "B2", "area_percent_of_strongest": "<1", "kinetic_energy_and_motion": "Zn 58%, Sr 28%"}, {"frequency_cm-1": 149, "symmetry": "E", "area_percent_of_strongest": 5, "kinetic_energy_and_motion": "O 70%, Ge 23%"}, {"frequency_cm-1": 157, "symmetry": "A1", "area_percent_of_strongest": 2, "kinetic_energy_and_motion": "Ge 51%, O 26%, Sr 22%; shifts Ge₂O₇ groups"}, {"frequency_cm-1": 160, "symmetry": "B2", "area_percent_of_strongest": "<1", "kinetic_energy_and_motion": "Sr 61%, Ge 16%"}, {"frequency_cm-1": 176, "symmetry": "E", "area_percent_of_strongest": 3, "kinetic_energy_and_motion": "O 32%, Zn 26%, Sr 22%"}, {"frequency_cm-1": 193, "symmetry": "E", "area_percent_of_strongest": 1, "kinetic_energy_and_motion": "Sr 42%, O 38%"}, {"frequency_cm-1": 200, "symmetry": "B2", "area_percent_of_strongest": "<1", "kinetic_energy_and_motion": "Sr 63%, O 17%, Ge 17%"}, {"frequency_cm-1": 216, "symmetry": "A1", "area_percent_of_strongest": "<1", "kinetic_energy_and_motion": "O 44%, Ge 30%, Sr 26%; bends Ge₂O₇ groups"}, {"frequency_cm-1": 216, "symmetry": "E", "area_percent_of_strongest": "<1", "kinetic_energy_and_motion": "Zn 56%, O 21%, Ge 20%"}, {"frequency_cm-1": 225, "symmetry": "B1", "area_percent_of_strongest": "<1", "kinetic_energy_and_motion": "O 99%; bends Ge₂O₇ groups"}, {"frequency_cm-1": 226, "symmetry": "B2", "area_percent_of_strongest": "<1", "kinetic_energy_and_motion": "Ge 52%, O 45%; bends Ge₂O₇ groups"}, {"frequency_cm-1": 246, "symmetry": "E", "area_percent_of_strongest": 42, "kinetic_energy_and_motion": "O 84%; bends Ge₂O₇ groups"}, {"frequency_cm-1": 255, "symmetry": "A1", "area_percent_of_strongest": "<1", "kinetic_energy_and_motion": "O 99%; bends Ge₂O₇ groups"}, {"frequency_cm-1": 278, "symmetry": "E", "area_percent_of_strongest": "<1", "kinetic_energy_and_motion": "O 75%; bends Ge₂O₇ groups"}, {"frequency_cm-1": 282, "symmetry": "B2", "area_percent_of_strongest": "<1", "kinetic_energy_and_motion": "O 80%; bends Ge₂O₇ groups"}, {"frequency_cm-1": 304, "symmetry": "B1", "area_percent_of_strongest": 4, "kinetic_energy_and_motion": "O 68%, Ge 31%; bends Ge₂O₇ groups"}, {"frequency_cm-1": 310, "symmetry": "E", "area_percent_of_strongest": 1, "kinetic_energy_and_motion": "O 77%, Ge 22%; bends Ge₂O₇ groups"}, {"frequency_cm-1": 364, "symmetry": "A1", "area_percent_of_strongest": 4, "kinetic_energy_and_motion": "O 67%, Ge 32%; bends Ge₂O₇ groups"}, {"frequency_cm-1": 407, "symmetry": "E", "area_percent_of_strongest": "<1", "kinetic_energy_and_motion": "O 87%; bends Ge₂O₇ groups"}, {"frequency_cm-1": 409, "symmetry": "B2", "area_percent_of_strongest": "<1", "kinetic_energy_and_motion": "O 89%; bends Ge₂O₇ groups"}, {"frequency_cm-1": 413, "symmetry": "B1", "area_percent_of_strongest": "<1", "kinetic_energy_and_motion": "O 80%, Zn 16%; bends Ge₂O₇ groups"}, {"frequency_cm-1": 445, "symmetry": "E", "area_percent_of_strongest": "<1", "kinetic_energy_and_motion": "O 82%; stretches Zn–O"}, {"frequency_cm-1": 473, "symmetry": "A1", "area_percent_of_strongest": "<1", "kinetic_energy_and_motion": "O 82%, Ge 18%; stretches Ge–O symmetrically"}, {"frequency_cm-1": 482, "symmetry": "B2", "area_percent_of_strongest": "<1", "kinetic_energy_and_motion": "O 73%, Ge 21%; bends Ge₂O₇ groups"}, {"frequency_cm-1": 497, "symmetry": "E", "area_percent_of_strongest": "<1", "kinetic_energy_and_motion": "O 81%; bends Ge₂O₇ groups"}, {"frequency_cm-1": 509, "symmetry": "B2", "area_percent_of_strongest": "<1", "kinetic_energy_and_motion": "O 76%, Ge 22%; stretches Ge–O symmetrically"}, {"frequency_cm-1": 524, "symmetry": "A1", "area_percent_of_strongest": 46, "kinetic_energy_and_motion": "O 83%, Ge 17%"}, {"frequency_cm-1": 707, "symmetry": "E", "area_percent_of_strongest": "<1", "kinetic_energy_and_motion": "O 92%; stretches Ge–O"}, {"frequency_cm-1": 710, "symmetry": "E", "area_percent_of_strongest": 2, "kinetic_energy_and_motion": "O 83%, Ge 17%; stretches Ge–O antisymmetrically"}, {"frequency_cm-1": 726, "symmetry": "B1", "area_percent_of_strongest": 2, "kinetic_energy_and_motion": "O 85%; stretches Ge–O antisymmetrically"}, {"frequency_cm-1": 767, "symmetry": "B2", "area_percent_of_strongest": "<1", "kinetic_energy_and_motion": "O 94%; stretches Ge–O symmetrically"}, {"frequency_cm-1": 770, "symmetry": "A1", "area_percent_of_strongest": 100, "kinetic_energy_and_motion": "O 95%; stretches Ge–O symmetrically"}, {"frequency_cm-1": 772, "symmetry": "E", "area_percent_of_strongest": "<1", "kinetic_energy_and_motion": "O 82%, Ge 18%; stretches Ge–O antisymmetrically"}, {"frequency_cm-1": 785, "symmetry": "B2", "area_percent_of_strongest": "<1", "kinetic_energy_and_motion": "O 81%, Ge 19%; stretches Ge–O antisymmetrically"}, {"frequency_cm-1": 795, "symmetry": "A1", "area_percent_of_strongest": 10, "kinetic_energy_and_motion": "O 83%, Ge 17%; stretches Ge–O antisymmetrically"}, {"frequency_cm-1": 853, "symmetry": "E", "area_percent_of_strongest": "<1", "kinetic_energy_and_motion": "O 95%; stretches Ge–O antisymmetrically"}], "optical_modes_by_where_symmetry_allows_them": {"Raman": "10A1 + 7B1", "Raman and infrared": "10B2 + 18E", "neither Raman nor infrared": "6A2"}, "mean_electronic_permittivity": 3.06}, "ground_state": {"method": "r²SCAN", "program": "dft", "energy_above_hull_meV_per_atom": 0, "magnetic_order": "none"}, "notes_on_the_results": {"notes": ["In the vibration at 770 cm⁻¹, with the largest move of an atom taken as 0.1 Å, the first-order changes of length include −0.01 to +0.11 Å for Ge–O (1.72 to 1.79 Å long, and changing most at 1.72), −0.04 Å for Zn–O (1.95 Å long) and −0.05 to 0.00 Å for Sr–O (2.57 to 2.87 Å long, and changing most at 2.58).", "Polar modes are given at their transverse frequencies, with only the Raman area that is scattered within about 15 cm⁻¹ of those. Their longitudinal and oblique waves scatter at other frequencies, up to 863 cm⁻¹, and are left out of the lines, the total and the shares."]}, "run_times": {"this_property": ["r²SCAN DFPT Γ-point phonons, permittivity and Born charges with their ground state (24 atoms, 24 k-points, further k-points of its own for the field's response): 87 s on 16 vCPUs (AMD EPYC).", "r²SCAN DFPT Raman tensors and χ⁽²⁾ with their ground state (24 atoms, 12 k-points, 45-point k-mesh for the density and further k-points of its own for the field's response): 2.0 min on 16 vCPUs (AMD EPYC).", "Together these used 56 vCPU-minutes."]}}